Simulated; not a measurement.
{"material": "amorphous AlLaO₃ on Si", "family": "amorphous insulators on silicon, germanium and other cubic channels", "design": {"channel": "Si", "host": "Al", "guest": "La", "share": 0.5, "nitrogen": 0}, "what": "one periodic stack of amorphous AlLaO₃ and Si(001), with two interfaces", "formula": "Al23La23O85Si88", "method": "A stack is periodic, with two abrupt interfaces on Si(001), and has no native oxide, interlayer, hydrogen or fixed charge. The insulator has just enough extra anions to take the electrons of the faces' cut bonds. The insulator was melted and quenched between the faces by the learned potential PET-MAD, with every mass set to 25 u, under restraints that keep the channel whole, its back bonds free of anions, the anions apart and the film unpolarised. Then r²SCAN relaxed it for up to about eight steps at one k-point, with the channel's inner planes held, and lined up the two sides by the potentials at their atoms. The insulator's edges are medians over 6 cells of the glass alone, which PET-MAD quenched and r²SCAN relaxed. They are from PBE0 with 1/ε∞ of exact exchange, in one snapshot of PET-MAD's zero-point and 300 K vibrations. The channel's edges are HSE06's at r²SCAN's lattice, with the valence edge raised as spin–orbit coupling raises r²SCAN's. The code is our DFT code, but for the channel's lattice and spin–orbit shift and the glass's ε∞, which are VASP's.", "check_against_measurements": {"summary": "This method failed its check, against internal photoemission from one group on 12 channels and photoemission from seven groups on silicon. Between channels, a change in the insulator's conduction edge over the channel's valence edge was 0.68 eV off (root mean square), where 0.5 was allowed and predicting no change gives 0.70. A change of insulator was 0.69 eV off for electrons, against 0.64, and 0.87 for holes, against 0.92. Without silica, both were about twice as far off as predicting no change. Against internal photoemission, the conduction edges of insulators other than silica lay 0.5 eV too low on silicon, on average, and 0.5 eV too high on germanium. Barriers for holes were 0.7 eV too high on average, and Al₂O₃'s and HfO₂'s on silicon 0.9 to 2.3 eV too high. Nine of the alloy channels weren't compared, SiGe among them. The channel's gap, which the barrier for electrons subtracts, is unchecked, as are the density, the permittivity and the bonds.", "properties": {}}, "caveats": ["The potential feels no long-range field, and it sets where the ions near the interface end up, and so the interface's dipole. Melting eight pairs again in r²SCAN moved their mean barriers by up to 0.7 eV, and the standard errors leave that out.", "A stack has a gap if r²SCAN gives it over 0.3 eV at its one k-point. The others are averaged in, and the mean is unsound if they are the majority.", "By our own rule, a cell is partly crystallised if its cations' strongest Bragg peak is over half a perfect crystal's. Glassy ones have 0.15 to 0.4 of it, and some lie between.", "The hybrid's gaps of these glasses can miss those of real films by about 2 eV either way. Silica's is 9.9 eV against a measured 8.9 (Afanas'ev and Stesmans, 2000)."], "against_photoemission": "In this design's mean, the insulator's conduction edge over the channel's valence edge is 0.14 eV above one group's measured value, and the barrier for holes is 0.30 eV above what follows from that group's gap of the insulator.", "this_stack": {"electron_barrier_ev": 2.307, "hole_barrier_ev": 2.718, "r2scan_gap_at_one_k_point_ev": 1.258}, "mean_of_all_stacks": {"electron_barrier_ev": 2.124, "hole_barrier_ev": 2.901, "percent_with_a_gap": 100.0}, "partly_crystallised": false, "strongest_bragg_peak_of_the_cations": 0.174, "mean_atom_of_the_channel_faces": {"bonds_to_insulator_anions": 2.0, "bonds_to_insulator_cations": 0.0, "bonds_along_the_face": 0.0, "share_with_under_four_bonds": 0.0}, "largest_force_left_ev_angstrom": 0.022, "quench_ps": 13.8, "structure_from_learned_potential": {"lattice_angstrom": [[10.88, 0.0, 0.0], [0.0, 10.88, 0.0], [0.0, 0.0, 31.131]], "sites_fractional": [["Si", 0.9915, 0.9847, 0.4315], ["Si", 0.2887, 0.2698, 0.4382], ["Si", 0.0314, 0.5227, 0.442], ["Si", 0.2434, 0.726, 0.4343], ["Si", 0.5175, 0.0096, 0.4376], ["Si", 0.7343, 0.2141, 0.4381], ["Si", 0.4917, 0.4799, 0.4325], ["Si", 0.7842, 0.7704, 0.436], ["Si", 0.1293, 0.3712, 0.398], ["Si", 0.3808, 0.1217, 0.3933], ["Si", 0.1343, 0.871, 0.3924], ["Si", 0.3772, 0.6163, 0.3904], ["Si", 0.6361, 0.3675, 0.3943], ["Si", 0.8733, 0.1193, 0.3908], ["Si", 0.6292, 0.8694, 0.3952], ["Si", 0.8846, 0.6202, 0.3955], ["Si", 0.0014, 0.2516, 0.3512], ["Si", 0.252, 0.0014, 0.3496], ["Si", 0.0024, 0.7493, 0.3497], ["Si", 0.2464, 0.4952, 0.3491], ["Si", 0.504, 0.2501, 0.3496], ["Si", 0.7463, 0.9966, 0.3486], ["Si", 0.5011, 0.749, 0.3501], ["Si", 0.7541, 0.5, 0.3511], ["Si", 0.125, 0.125, 0.3058], ["Si", 0.375, 0.375, 0.3058], ["Si", 0.125, 0.625, 0.3058], ["Si", 0.375, 0.875, 0.3058], ["Si", 0.625, 0.125, 0.3058], ["Si", 0.875, 0.375, 0.3058], ["Si", 0.625, 0.625, 0.3058], ["Si", 0.875, 0.875, 0.3058], ["Si", 0.0, 0.0, 0.2621], ["Si", 0.25, 0.25, 0.2621], ["Si", 0.0, 0.5, 0.2621], ["Si", 0.25, 0.75, 0.2621], ["Si", 0.5, 0.0, 0.2621], ["Si", 0.75, 0.25, 0.2621], ["Si", 0.5, 0.5, 0.2621], ["Si", 0.75, 0.75, 0.2621], ["Si", 0.125, 0.375, 0.2184], ["Si", 0.375, 0.125, 0.2184], ["Si", 0.125, 0.875, 0.2184], ["Si", 0.375, 0.625, 0.2184], ["Si", 0.625, 0.375, 0.2184], ["Si", 0.875, 0.125, 0.2184], ["Si", 0.625, 0.875, 0.2184], ["Si", 0.875, 0.625, 0.2184], ["Si", 0.0, 0.25, 0.1747], ["Si", 0.25, 0.0, 0.1747], ["Si", 0.0, 0.75, 0.1747], ["Si", 0.25, 0.5, 0.1747], ["Si", 0.5, 0.25, 0.1747], ["Si", 0.75, 0.0, 0.1747], ["Si", 0.5, 0.75, 0.1747], ["Si", 0.75, 0.5, 0.1747], ["Si", 0.125, 0.125, 0.1311], ["Si", 0.375, 0.375, 0.1311], ["Si", 0.125, 0.625, 0.1311], ["Si", 0.375, 0.875, 0.1311], ["Si", 0.625, 0.125, 0.1311], ["Si", 0.875, 0.375, 0.1311], ["Si", 0.625, 0.625, 0.1311], ["Si", 0.875, 0.875, 0.1311], ["Si", 0.9998, 0.9994, 0.088], ["Si", 0.2452, 0.2547, 0.0866], ["Si", 0.9954, 0.5048, 0.0851], ["Si", 0.2466, 0.7523, 0.0862], ["Si", 0.4983, 0.0026, 0.0855], ["Si", 0.7467, 0.2533, 0.0861], ["Si", 0.5002, 0.4996, 0.0889], ["Si", 0.7467, 0.7548, 0.0868], ["Si", 0.1197, 0.3793, 0.0408], ["Si", 0.3714, 0.1314, 0.0424], ["Si", 0.1158, 0.8729, 0.0415], ["Si", 0.3755, 0.6226, 0.0461], ["Si", 0.6221, 0.3824, 0.0423], ["Si", 0.8761, 0.126, 0.045], ["Si", 0.6243, 0.8781, 0.0406], ["Si", 0.8673, 0.633, 0.041], ["Si", 0.0095, 0.231, 0.9985], ["Si", 0.2206, 0.0231, 0.0022], ["Si", 0.9702, 0.7732, 0.9943], ["Si", 0.268, 0.4904, 0.9998], ["Si", 0.4751, 0.282, 0.9991], ["Si", 0.7732, 0.9911, 0.9994], ["Si", 0.5121, 0.7263, 0.0013], ["Si", 0.7266, 0.5252, 0.997], ["O", 0.529, 0.2318, 0.9543], ["O", 0.4756, 0.325, 0.5765], ["O", 0.1068, 0.4165, 0.5671], ["O", 0.6879, 0.0824, 0.6404], ["O", 0.5452, 0.8769, 0.6081], ["O", 0.4605, 0.9732, 0.4854], ["Al", 0.7243, 0.5531, 0.6649], ["O", 0.7938, 0.8829, 0.5857], ["O", 0.0824, 0.7145, 0.8328], ["O", 0.4376, 0.777, 0.9603], ["Al", 0.7438, 0.532, 0.8507], ["O", 0.6965, 0.6901, 0.6355], ["O", 0.6527, 0.5794, 0.5565], ["O", 0.5524, 0.5491, 0.4727], ["O", 0.0697, 0.2812, 0.7453], ["O", 0.2184, 0.5501, 0.9559], ["O", 0.3155, 0.8543, 0.5625], ["La", 0.7212, 0.2641, 0.9114], ["O", 0.6681, 0.5637, 0.716], ["Al", 0.5056, 0.4477, 0.6132], ["O", 0.731, 0.9403, 0.8223], ["O", 0.1223, 0.0279, 0.7151], ["O", 0.2551, 0.2185, 0.4861], ["O", 0.8961, 0.5663, 0.5751], ["La", 0.4916, 0.0015, 0.9368], ["O", 0.4952, 0.7943, 0.8247], ["O", 0.1684, 0.3642, 0.8972], ["Al", 0.4935, 0.1576, 0.8397], ["O", 0.9588, 0.272, 0.9517], ["La", 0.7348, 0.1102, 0.7767], ["O", 0.4451, 0.8115, 0.7064], ["Al", 0.0312, 0.5484, 0.5448], ["O", 0.0138, 0.2575, 0.6362], ["O", 0.8709, 0.8846, 0.9805], ["La", 0.2921, 0.6401, 0.7942], ["La", 0.8163, 0.2664, 0.6552], ["O", 0.6992, 0.7572, 0.7646], ["O", 0.1151, 0.1737, 0.8371], ["O", 0.2823, 0.927, 0.6458], ["O", 0.121, 0.1318, 0.9866], ["Al", 0.136, 0.3502, 0.6187], ["O", 0.3592, 0.5142, 0.7243], ["La", 0.1791, 0.7958, 0.8979], ["O", 0.729, 0.062, 0.9562], ["O", 0.8797, 0.5151, 0.6689], ["O", 0.7896, 0.3265, 0.5673], ["La", 0.474, 0.19, 0.5203], ["O", 0.9621, 0.0437, 0.7844], ["Al", 0.6723, 0.9863, 0.5947], ["Al", 0.4035, 0.8403, 0.5144], ["Al", 0.578, 0.7076, 0.5921], ["O", 0.8952, 0.8174, 0.6952], ["O", 0.8883, 0.8781, 0.4484], ["Al", 0.9864, 0.0834, 0.8388], ["O", 0.3653, 0.2272, 0.8654], ["O", 0.4274, 0.3608, 0.6522], ["La", 0.2322, 0.3009, 0.7976], ["O", 0.3455, 0.2626, 0.7326], ["Al", 0.1702, 0.784, 0.5772], ["O", 0.0154, 0.716, 0.949], ["Al", 0.6219, 0.649, 0.5072], ["Al", 0.7866, 0.1905, 0.5396], ["La", 0.9282, 0.9047, 0.5305], ["Al", 0.5872, 0.1314, 0.6829], ["La", 0.0156, 0.4794, 0.9301], ["O", 0.3701, 0.3846, 0.9828], ["O", 0.0328, 0.9725, 0.8784], ["Al", 0.763, 0.4792, 0.5775], ["O", 0.4123, 0.0862, 0.5782], ["La", 0.3098, 0.679, 0.672], ["O", 0.875, 0.1404, 0.7113], ["Al", 0.7572, 0.6085, 0.7612], ["La", 0.0419, 0.4844, 0.7209], ["La", 0.5403, 0.3994, 0.7593], ["La", 0.3549, 0.0019, 0.7262], ["Al", 0.3229, 0.38, 0.6947], ["O", 0.7453, 0.7266, 0.4839], ["O", 0.7967, 0.4652, 0.9569], ["O", 0.1206, 0.4913, 0.7956], ["O", 0.0812, 0.7026, 0.5386], ["La", 0.031, 0.8313, 0.7557], ["O", 0.0367, 0.0466, 0.4758], ["O", 0.6464, 0.2649, 0.7065], ["O", 0.1491, 0.68, 0.7257], ["O", 0.1358, 0.6282, 0.4475], ["La", 0.8035, 0.9393, 0.8923], ["O", 0.3996, 0.3693, 0.4515], ["Al", 0.3927, 0.9463, 0.6059], ["O", 0.7093, 0.4956, 0.797], ["O", 0.1906, 0.4307, 0.6648], ["La", 0.652, 0.8327, 0.6967], ["O", 0.4326, 0.0513, 0.8021], ["O", 0.8493, 0.1451, 0.8605], ["O", 0.9281, 0.1195, 0.5498], ["O", 0.9067, 0.5133, 0.8597], ["O", 0.5293, 0.7566, 0.5343], ["O", 0.4428, 0.1161, 0.6596], ["O", 0.3344, 0.9395, 0.8773], ["O", 0.2654, 0.978, 0.9553], ["La", 0.9322, 0.733, 0.6312], ["O", 0.4641, 0.6047, 0.6137], ["Al", 0.6545, 0.8028, 0.8156], ["O", 0.3134, 0.7723, 0.4762], ["La", 0.108, 0.0575, 0.6395], ["O", 0.6649, 0.0892, 0.5492], ["O", 0.5918, 0.244, 0.8062], ["O", 0.5928, 0.0226, 0.7244], ["O", 0.7991, 0.2403, 0.4844], ["O", 0.0633, 0.905, 0.588], ["Al", 0.0147, 0.1325, 0.7386], ["Al", 0.3983, 0.2193, 0.6174], ["Al", 0.3805, 0.913, 0.8241], ["O", 0.0018, 0.4765, 0.4913], ["O", 0.1506, 0.6915, 0.6224], ["O", 0.237, 0.224, 0.6116], ["O", 0.6142, 0.1242, 0.4517], ["O", 0.2692, 0.8649, 0.7858], ["O", 0.6154, 0.6242, 0.9809], ["O", 0.6227, 0.8606, 0.9119], ["Al", 0.0025, 0.5799, 0.8194], ["O", 0.6345, 0.4612, 0.8843], ["O", 0.9169, 0.6169, 0.7709], ["La", 0.0526, 0.2506, 0.5114], ["O", 0.7167, 0.6935, 0.8524], ["La", 0.3619, 0.4318, 0.8932], ["O", 0.386, 0.4524, 0.8161], ["La", 0.5326, 0.6841, 0.8975], ["La", 0.1877, 0.1437, 0.9032], ["O", 0.5901, 0.1076, 0.8815], ["O", 0.669, 0.4456, 0.6266], ["O", 0.3229, 0.6469, 0.874]]}, "structure_after_r2scan": {"lattice_angstrom": [[10.88, 0.0, 0.0], [0.0, 10.88, 0.0], [0.0, 0.0, 31.131]], "sites_fractional": [["Si", 0.9902, 0.985, 0.4317], ["Si", 0.2869, 0.2709, 0.4381], ["Si", 0.0305, 0.5233, 0.4418], ["Si", 0.242, 0.7256, 0.4344], ["Si", 0.5167, 0.0114, 0.4376], ["Si", 0.7334, 0.2148, 0.4381], ["Si", 0.4904, 0.4804, 0.4328], ["Si", 0.7827, 0.7713, 0.4361], ["Si", 0.1282, 0.3719, 0.3978], ["Si", 0.3795, 0.1226, 0.3934], ["Si", 0.1333, 0.8715, 0.3929], ["Si", 0.3767, 0.6169, 0.3906], ["Si", 0.6353, 0.3684, 0.3946], ["Si", 0.873, 0.1199, 0.391], ["Si", 0.6277, 0.8696, 0.3953], ["Si", 0.8833, 0.621, 0.3957], ["Si", 0.001, 0.2514, 0.3509], ["Si", 0.2515, 0.001, 0.3495], ["Si", 0.0022, 0.7494, 0.3497], ["Si", 0.2466, 0.4957, 0.3491], ["Si", 0.5039, 0.2501, 0.3496], ["Si", 0.746, 0.9966, 0.3486], ["Si", 0.5005, 0.7489, 0.3498], ["Si", 0.7537, 0.5, 0.3509], ["Si", 0.125, 0.125, 0.3058], ["Si", 0.375, 0.375, 0.3058], ["Si", 0.125, 0.625, 0.3058], ["Si", 0.375, 0.875, 0.3058], ["Si", 0.625, 0.125, 0.3058], ["Si", 0.875, 0.375, 0.3058], ["Si", 0.625, 0.625, 0.3058], ["Si", 0.875, 0.875, 0.3058], ["Si", 0.0, 0.0, 0.2621], ["Si", 0.25, 0.25, 0.2621], ["Si", 0.0, 0.5, 0.2621], ["Si", 0.25, 0.75, 0.2621], ["Si", 0.5, 0.0, 0.2621], ["Si", 0.75, 0.25, 0.2621], ["Si", 0.5, 0.5, 0.2621], ["Si", 0.75, 0.75, 0.2621], ["Si", 0.125, 0.375, 0.2184], ["Si", 0.375, 0.125, 0.2184], ["Si", 0.125, 0.875, 0.2184], ["Si", 0.375, 0.625, 0.2184], ["Si", 0.625, 0.375, 0.2184], ["Si", 0.875, 0.125, 0.2184], ["Si", 0.625, 0.875, 0.2184], ["Si", 0.875, 0.625, 0.2184], ["Si", 0.0, 0.25, 0.1747], ["Si", 0.25, 0.0, 0.1747], ["Si", 0.0, 0.75, 0.1747], ["Si", 0.25, 0.5, 0.1747], ["Si", 0.5, 0.25, 0.1747], ["Si", 0.75, 0.0, 0.1747], ["Si", 0.5, 0.75, 0.1747], ["Si", 0.75, 0.5, 0.1747], ["Si", 0.125, 0.125, 0.1311], ["Si", 0.375, 0.375, 0.1311], ["Si", 0.125, 0.625, 0.1311], ["Si", 0.375, 0.875, 0.1311], ["Si", 0.625, 0.125, 0.1311], ["Si", 0.875, 0.375, 0.1311], ["Si", 0.625, 0.625, 0.1311], ["Si", 0.875, 0.875, 0.1311], ["Si", 0.9988, 0.0004, 0.0878], ["Si", 0.246, 0.2534, 0.0873], ["Si", 0.9944, 0.5063, 0.0859], ["Si", 0.2462, 0.7525, 0.0866], ["Si", 0.4989, 0.0022, 0.086], ["Si", 0.7458, 0.254, 0.0867], ["Si", 0.4989, 0.5008, 0.0892], ["Si", 0.7473, 0.7546, 0.087], ["Si", 0.1197, 0.3801, 0.0433], ["Si", 0.3723, 0.13, 0.0429], ["Si", 0.1158, 0.8724, 0.0417], ["Si", 0.374, 0.6235, 0.0464], ["Si", 0.6217, 0.3832, 0.0432], ["Si", 0.8737, 0.1284, 0.0452], ["Si", 0.6248, 0.8787, 0.0413], ["Si", 0.8676, 0.6328, 0.041], ["Si", 0.0106, 0.2355, 0.0006], ["Si", 0.2194, 0.0236, 0.003], ["Si", 0.9692, 0.7755, 0.9946], ["Si", 0.2655, 0.4886, 0.0015], ["Si", 0.4746, 0.2833, 0.0006], ["Si", 0.7715, 0.9929, 0.9996], ["Si", 0.5119, 0.7277, 0.0024], ["Si", 0.724, 0.5255, 0.9976], ["O", 0.5293, 0.235, 0.9556], ["O", 0.471, 0.3273, 0.5765], ["O", 0.1016, 0.4194, 0.567], ["O", 0.6814, 0.0839, 0.6406], ["O", 0.5399, 0.8794, 0.6082], ["O", 0.4587, 0.9747, 0.485], ["Al", 0.7168, 0.5552, 0.6649], ["O", 0.788, 0.8848, 0.586], ["O", 0.0671, 0.7236, 0.83], ["O", 0.4338, 0.7806, 0.9626], ["Al", 0.7339, 0.5428, 0.8515], ["O", 0.6907, 0.6923, 0.6354], ["O", 0.6489, 0.5827, 0.5565], ["O", 0.5498, 0.5504, 0.4729], ["O", 0.0578, 0.2854, 0.7461], ["O", 0.2107, 0.5439, 0.9578], ["O", 0.3104, 0.8564, 0.5622], ["La", 0.7117, 0.2716, 0.91], ["O", 0.6586, 0.5688, 0.7157], ["Al", 0.4992, 0.4511, 0.6127], ["O", 0.7193, 0.9482, 0.8214], ["O", 0.1145, 0.0322, 0.7147], ["O", 0.2531, 0.2197, 0.4862], ["O", 0.8914, 0.5666, 0.5753], ["La", 0.4813, 0.0096, 0.9367], ["O", 0.4882, 0.7978, 0.8232], ["O", 0.1597, 0.3734, 0.8932], ["Al", 0.4865, 0.163, 0.8406], ["O", 0.971, 0.2761, 0.9524], ["La", 0.7263, 0.1181, 0.7762], ["O", 0.4358, 0.8139, 0.7076], ["Al", 0.0256, 0.5506, 0.5444], ["O", 0.0094, 0.262, 0.6375], ["O", 0.8697, 0.8864, 0.9815], ["La", 0.2859, 0.6461, 0.7924], ["La", 0.8102, 0.2703, 0.6552], ["O", 0.6966, 0.7627, 0.7643], ["O", 0.1119, 0.1706, 0.8369], ["O", 0.2779, 0.9294, 0.6456], ["O", 0.1206, 0.1345, 0.9907], ["Al", 0.1304, 0.3536, 0.6185], ["O", 0.3528, 0.5195, 0.724], ["La", 0.1662, 0.8063, 0.8942], ["O", 0.7266, 0.0653, 0.9569], ["O", 0.8708, 0.5129, 0.6699], ["O", 0.7834, 0.328, 0.568], ["La", 0.4702, 0.1922, 0.5204], ["O", 0.9534, 0.0476, 0.784], ["Al", 0.6667, 0.9886, 0.5948], ["Al", 0.4001, 0.843, 0.5142], ["Al", 0.5734, 0.7104, 0.5917], ["O", 0.8856, 0.8162, 0.6946], ["O", 0.8862, 0.8793, 0.4483], ["Al", 0.9787, 0.087, 0.8382], ["O", 0.3599, 0.2295, 0.8687], ["O", 0.4214, 0.3651, 0.652], ["La", 0.2205, 0.307, 0.798], ["O", 0.336, 0.2697, 0.7333], ["Al", 0.1644, 0.7861, 0.5762], ["O", 0.0146, 0.7197, 0.949], ["Al", 0.6185, 0.6518, 0.5072], ["Al", 0.7836, 0.1931, 0.5399], ["La", 0.9223, 0.9082, 0.5306], ["Al", 0.5811, 0.1341, 0.683], ["La", 0.0105, 0.4857, 0.929], ["O", 0.368, 0.3838, 0.9847], ["O", 0.0208, 0.9773, 0.8788], ["Al", 0.7574, 0.4808, 0.5775], ["O", 0.4079, 0.0886, 0.5783], ["La", 0.303, 0.6826, 0.671], ["O", 0.8662, 0.1431, 0.7112], ["Al", 0.7484, 0.612, 0.7606], ["La", 0.0365, 0.4881, 0.7201], ["La", 0.5315, 0.4034, 0.7591], ["La", 0.3485, 0.004, 0.7263], ["Al", 0.3169, 0.3849, 0.6943], ["O", 0.7429, 0.7289, 0.4842], ["O", 0.7934, 0.4625, 0.9576], ["O", 0.1133, 0.498, 0.7955], ["O", 0.0742, 0.7051, 0.538], ["La", 0.0199, 0.8341, 0.7553], ["O", 0.0341, 0.0467, 0.4763], ["O", 0.639, 0.2671, 0.7076], ["O", 0.1432, 0.6861, 0.7252], ["O", 0.1355, 0.6277, 0.4485], ["La", 0.7916, 0.9475, 0.8915], ["O", 0.3975, 0.3706, 0.4516], ["Al", 0.3872, 0.9479, 0.6054], ["O", 0.6958, 0.5065, 0.7981], ["O", 0.1851, 0.4353, 0.6644], ["La", 0.6439, 0.8347, 0.6963], ["O", 0.4264, 0.0577, 0.8027], ["O", 0.8441, 0.1537, 0.86], ["O", 0.9259, 0.1234, 0.5503], ["O", 0.8972, 0.5217, 0.8594], ["O", 0.526, 0.7599, 0.5342], ["O", 0.4361, 0.1216, 0.6601], ["O", 0.3343, 0.9375, 0.878], ["O", 0.2584, 0.9858, 0.9547], ["La", 0.9248, 0.7361, 0.6302], ["O", 0.4585, 0.6084, 0.6133], ["Al", 0.6474, 0.8084, 0.8146], ["O", 0.3105, 0.7733, 0.4764], ["La", 0.1041, 0.0605, 0.639], ["O", 0.6628, 0.0904, 0.5493], ["O", 0.5852, 0.2522, 0.8083], ["O", 0.5853, 0.0247, 0.7245], ["O", 0.7961, 0.243, 0.4847], ["O", 0.0582, 0.907, 0.5876], ["Al", 0.0062, 0.1357, 0.7381], ["Al", 0.3931, 0.2227, 0.6172], ["Al", 0.3756, 0.9183, 0.8241], ["O", 0.9978, 0.4775, 0.491], ["O", 0.1441, 0.6945, 0.6216], ["O", 0.2317, 0.2281, 0.611], ["O", 0.6142, 0.1244, 0.452], ["O", 0.2614, 0.871, 0.7871], ["O", 0.6139, 0.6255, 0.9818], ["O", 0.6137, 0.8667, 0.9133], ["Al", 0.9926, 0.585, 0.8181], ["O", 0.6257, 0.472, 0.8858], ["O", 0.9079, 0.6162, 0.7693], ["La", 0.0517, 0.2528, 0.5123], ["O", 0.7088, 0.7045, 0.8534], ["La", 0.3559, 0.4389, 0.8915], ["O", 0.3791, 0.4564, 0.8158], ["La", 0.5197, 0.6955, 0.897], ["La", 0.1719, 0.1575, 0.9048], ["O", 0.5857, 0.1123, 0.8817], ["O", 0.662, 0.4487, 0.6265], ["O", 0.3097, 0.652, 0.8732]]}, "definitions": "The barrier for holes is the channel's valence edge less the insulator's, and that for electrons is the insulator's conduction edge less the channel's. By our own rule, the glass's valence edge passes over one filled level for every 20 anions, which in oxides usually puts it 0.2 to 0.7 eV under the highest, and with nitrogen can put it further. Its conduction edge passes over up to as many empty levels that are spread over fewer than ten atoms.", "run_times": ["r²SCAN and HSE06 on the channel's crystal in our DFT code (8 atoms): 26 s on 16 vCPUs (Intel Xeon).", "melt, quench and vibrations of the glass with PET-MAD, 6 runs (105 atoms): 854 to 948 s each on 4 vCPUs (Intel Xeon).", "r²SCAN relaxation of the glass in our DFT code, 6 runs (105 atoms): 147 to 746 s each on 16 vCPUs (AMD EPYC, Intel Xeon).", "levels of the glass in our DFT code, once with HSE06 and twice with dielectric-dependent PBE0, 6 runs (105 atoms): 318 to 396 s each on 16 vCPUs (AMD EPYC, Intel Xeon).", "melt and quench of the insulator on the channel with PET-MAD, 10 runs (219 atoms): 588 to 718 s each on 16 vCPUs (Intel Xeon).", "r²SCAN relaxation of the stack in our DFT code, 10 runs (219 atoms): 97 to 202 s each on 16 vCPUs (AMD EPYC, Intel Xeon)."]}